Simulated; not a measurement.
{"formula": "GaAlSb2", "space_group": "P-4m2", "property": "lattice thermal conductivity", "of": {"temperature_K": 300}, "method": {"name": "the phonons' Boltzmann equation with three-phonon, four-phonon and isotope scattering, and wave-like tunnelling between branches, on forces from r²SCAN+rVV10", "program": "The DFT code, phono3py 4.13 and FourPhonon 1.3, with our own scripts for the force constants", "known_error": "In our test of r²SCAN near 300 K on 44 crystals that are bonded in three dimensions, it lay typically 13% above single crystals' measured values and 50% above polycrystals', and one in ten was off by a factor of 2."}, "notes": ["The conductivity is the ordered model's. Scattering by disorder is left out, so the disordered alloy's may be several times lower, above all where it mixes unlike masses.", "The conductivity is a mean over directions, for the perfect lattice as it is at 0 K, whether or not that survives to this temperature.", "The force constants were fitted to the forces in 128 randomly displaced supercells, with Born charges found by perturbation theory with r²SCAN.", "The strongest bonds set the cubic forces' share, which says little of a loosely held atom.", "The carriers' medians are weighted by the heat that each mode carries, and that of the free path needn't be the product of the other two. These medians follow whichever modes still carry the heat, so more scattering can raise them.", "Branches are counted from the lowest at each wavevector.", "The phonons' mesh has 3,757 wavevectors, and a listed mode's share of the heat is that of all its equivalent wavevectors together. The modes nearest Γ also stand for the longer waves that the mesh misses, so their shares, and those of the lowest frequencies, depend on the mesh. The four-phonon rates are sampled at random, so the lifetime and share of a mode that is scattered mostly that way can be far off.", "The grains' walls are taken to scatter every phonon.", "Wavevectors q are in the reciprocal axes of the conventional cell.", "The values leave out spin–orbit coupling.", "The remaining notes are on the crystal's structure and ground state.", "Without spin–orbit coupling, a narrow gap in r²SCAN+rVV10 of a compound of Sb, Te, Hg or Tl can be too wide as well as too narrow.", "With spin–orbit coupling a gap in r²SCAN+rVV10 is usually too narrow, so it needn't be nearer the real one than the gap without."], "structure": {"cell": {"a": 4.338, "c": 6.129}, "sites": [["Ga", "1a", 0, 0, 0], ["Al", "1c", 0.5, 0.5, 0.5], ["Sb", "2g", 0, 0.5, 0.2487]], "relaxed_in": "r²SCAN+rVV10", "starting_structure": "an ordered model of a disordered alloy, made by putting other elements into a structure from the Materials Project or the Crystallography Open Database and relaxing it with the learned potential PET-OMat"}, "values": {"conductivity_W_per_m_K": 42, "conductivity_by_axis_W_per_m_K": {"a": 43, "b": 43, "c": 38}, "isotopically_pure_conductivity_W_per_m_K": 43, "conductivity_in_100_nm_grains_W_per_m_K": 9.7, "lattice_thermal_diffusivity_mm2_per_s": 31, "isochoric_heat_capacity_MJ_per_m3_K": 1.34, "heat_carriers": {"median_free_path_nm": 1000, "median_speed_km_per_s": 2.4, "median_lifetime_ps": 430, "percent_of_heat_capacity_that_carries_half_the_heat": 0.8}, "frequency_below_which_heat_is_carried_cm-1": {"50%": 36, "90%": 77}, "percent_of_heat_by_frequency_cm-1": {"0 to 30": 35, "30 to 40": 21, "40 to 50": 19, "50 to 60": 8, "60 to 70": 5, "70 to 80": 4, "80 to 90": 3, "90 to 100": 2, "over 100": 4}, "percent_of_heat_by_branch": {"1": 27, "2": 35, "3": 26, "4": 6, "5": 6, "6": 1, "7 to 12": 1}, "modes_that_carry_the_most_heat": [{"branch": 3, "at": "q = (1/17, 0, 1/13)", "equivalent_wavevectors": 8, "frequency_cm-1": 30, "speed_km_per_s": 4.7, "lifetime_ps": 810, "percent_of_heat": 5.2}, {"branch": 3, "at": "q = (1/17, 0, 0)", "equivalent_wavevectors": 4, "frequency_cm-1": 21, "speed_km_per_s": 4.6, "lifetime_ps": 1100, "percent_of_heat": 4.1}, {"branch": 3, "at": "q = (1/17, 1/17, 1/13)", "equivalent_wavevectors": 8, "frequency_cm-1": 35, "speed_km_per_s": 4.3, "lifetime_ps": 560, "percent_of_heat": 2.7}, {"branch": 2, "at": "q = (2/17, 1/17, 1/13)", "equivalent_wavevectors": 16, "frequency_cm-1": 28, "speed_km_per_s": 2.5, "lifetime_ps": 830, "percent_of_heat": 2.3}, {"branch": 2, "at": "q = (2/17, 1/17, 2/13)", "equivalent_wavevectors": 16, "frequency_cm-1": 34, "speed_km_per_s": 2.6, "lifetime_ps": 680, "percent_of_heat": 1.9}, {"branch": 3, "at": "q = (1/17, 1/17, 0)", "equivalent_wavevectors": 4, "frequency_cm-1": 28, "speed_km_per_s": 4.2, "lifetime_ps": 740, "percent_of_heat": 1.9}, {"branch": 2, "at": "q = (1/17, 1/17, 1/13)", "equivalent_wavevectors": 8, "frequency_cm-1": 22, "speed_km_per_s": 2.8, "lifetime_ps": 870, "percent_of_heat": 1.7}, {"branch": 1, "at": "q = (2/17, 1/17, 1/13)", "equivalent_wavevectors": 16, "frequency_cm-1": 26, "speed_km_per_s": 2.6, "lifetime_ps": 540, "percent_of_heat": 1.6}], "heat_capacity_weighted_anharmonic_linewidth_percent_of_frequency": 0.42, "cubic_forces_at_classical_thermal_displacements_percent_of_harmonic": 16, "four_phonon_percent_of_heat_carrying_phonons_scattering": 21, "tunnelling_percent_of_conductivity": 0}, "ground_state": {"method": "r²SCAN+rVV10", "program": "dft", "energy_above_hull_meV_per_atom": 4, "magnetic_order": "none"}, "notes_on_the_results": {"notes": ["The conductivity would be 32% higher without four-phonon scattering, and 1% higher in the relaxation-time approximation.", "Our own correction for the longest sound waves, which phono3py's mesh samples poorly, gives 9% of the conductivity.", "A separate calculation of its harmonic spectrum, by frozen waves, found no imaginary mode at its own wavevectors."]}, "run_times": {"this_property": ["Drawing of randomly displaced supercells: 1 s on 4 vCPUs (AMD EPYC).", "r²SCAN+rVV10 single point, 66 runs: from 5 s (24 atoms, 12 k-points) to 18 s (32 atoms, 3×3×3 k-mesh) on 16 vCPUs, summing to 9.8 min.", "r²SCAN+rVV10 single point, 66 runs: from 6 s (16 atoms, 2×2×2 k-mesh) to 27 s (28 atoms, 8 k-points) on 4 vCPUs, summing to 15 min.", "r²SCAN DFPT permittivity and Born charges with their ground state (4 atoms, 245 k-points, 1,568-point k-mesh for the density and further k-points of its own for the field's response): 80 s on 4 vCPUs (AMD EPYC).", "phono3py and FourPhonon, phonon Boltzmann transport with three-phonon scattering and randomly sampled four-phonon processes, after a fit of force constants to given forces (4 atoms, 3,757 three-phonon q-points): 2.1 min on 16 vCPUs (Intel Xeon).", "Together these used 4.3 vCPU-hours."]}}